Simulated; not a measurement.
{"formula": "CaLa2Ir2", "space_group": "P4/mbm", "property": "Mössbauer parameters", "of": {"nucleus": "193Ir"}, "method": {"name": "r²SCAN", "program": "dft", "known_error": "These runs use's own PAW data, which differ from the ground state's."}, "notes": ["Spin–orbit coupling is left out, which can move the gradients at and beside Ir. In our tests it moved some heavy elements' by next to nothing, and Bi's in Bi₂Se₃ by over half."], "structure": {"cell": {"a": 7.971, "c": 3.964}, "sites": [["Ca", "2a", 0, 0, 0], ["La", "4h", 0.1573, 0.6573, 0.5], ["Ir", "4g", 0.3589, 0.8589, 0]], "relaxed_in": "r²SCAN", "starting_structure": "a calculated one from the Open Quantum Materials Database"}, "values": {"sites": {"Ir": {"isomer_shift_mm_per_s": 2.58, "quadrupole_splitting_mm_per_s": 1.2, "Vzz_1e21_V_per_m2": 7.24, "asymmetry": 0.67, "Vzz_axis": "along c"}}}, "ground_state": {"method": "r²SCAN", "program": "dft", "energy_above_hull_meV_per_atom": 55, "magnetic_order": "none"}, "notes_on_the_results": {"notes": ["The parameters are for atoms at rest. Velocities are for the γ ray of 73 keV. The splitting has the sign of eQVzz, for the ground level's tabulated quadrupole moment Q of +751 mb (Stone, IAEA, INDC(NDS)-0833, 2021).", "By Löwdin's projections in the DFT code, Ir's d orbitals hold 8.24 electrons, and dxy + dx²−y² − (dxz + dyz)/2 − dz² is +0.01, with z along the axis of Vzz. These counts move charge from anions to cations, so they compare only between sites with like neighbours, and to about 0.03 electron. A positive imbalance makes Vzz more positive, but uneven p orbitals, which aren't counted, often outweigh it.", "The isomer shift is against Ir metal, from the density at the nucleus by a straight line that is fitted to the measured shifts of 7 sites. So few sites make the known error itself unsure, and five of them are complex ions, which we calculated in salts of our own choice."]}, "run_times": {"this_property": ["r²SCAN single point with electric field gradients (10 atoms, 1,584 k-points): 76 s on 4 vCPUs (Intel Xeon).", "r²SCAN single point with electric field gradients on a coarser k-mesh as a check (10 atoms, 704 k-points): 64 s on 4 vCPUs (Intel Xeon).", "r²SCAN single point (10 atoms, 350 k-points): 31 s on 4 vCPUs (AMD EPYC).", "Together these used 11 vCPU-minutes."]}}